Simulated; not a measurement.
{"formula": "SrSiO3", "space_group": "C2/c", "property": "point defect", "of": {"defect": "interstitial Sr"}, "method": {"name": "r²SCAN supercell at one k-point, searched from several starting structures in PBEsol, corrected for its size, and set against HSE06's band edges", "program": "VASP 6.6.1, with our DFT code for the band edges and the permittivity, and pydefect 0.10.1 for the correction", "known_error": "This sort of defect wasn't checked systematically, but donors' levels deeper than 0.1 eV were 0.4 eV from measured ones on average, and anion vacancies' 0.6 eV; formation energies were 0.5 eV off for Schottky and Frenkel pairs, nearly all in halides, and a like calculation of neutral oxygen vacancies was 0.8 eV off."}, "notes": ["Charges from +2 to 0 were calculated, in a supercell of 90 atoms whose images lie 10.9 Å apart. There, at one mean-value k-point, away from Γ, VASP relaxed six defect structures with PBEsol, and then, with r²SCAN, the best at each charge that the defect held. A relaxation stops, often at its first step in the second functional, once it is predicted to gain under 4 meV more in the first or 8 meV in the second, and that gain is counted. One that runs out of steps may have up to 50 meV left. The size correction (after Kumagai and Oba) uses a static permittivity of 6.4 to 7.6 by axis.", "Only its likeliest places were calculated, so a lower one may have been missed. Only the nearest neighbours are listed, so longer bonds may be left out. HSE06 often makes so wide a gap too narrow, by a few tenths of an eV or, in the widest, by over 2 eV, so levels may lie further from one edge or both than is given, and one just inside the true gap may be missed. The edges' error also passes into the formation energies of charged states, and of those with a shallow or localised carrier.", "The remaining notes are on the crystal's structure and ground state.", "The gap in r²SCAN is typically 20 to 30% too narrow, by our tests."], "caution": "Some of these results are doubtful; see the notes after them.", "structure": {"cell": {"a": 12.346, "b": 7.152, "c": 10.892, "beta": 111.61}, "sites": [["Sr", "4c", 0.25, 0.25, 0], ["Sr", "8f", 0.0869, 0.2404, 0.4991], ["Si", "4e", 0, 0.8316, 0.25], ["Si", "8f", 0.1239, 0.4579, 0.2463], ["O", "4e", 0, 0.3686, 0.25], ["O", "8f", 0.0472, 0.0654, 0.8892], ["O", "8f", 0.1067, 0.3105, 0.7482], ["O", "8f", 0.127, 0.4079, 0.105], ["O", "8f", 0.2224, 0.4059, 0.3846]], "relaxed_in": "r²SCAN", "starting_structure": "a measured one from the Crystallography Open Database"}, "values": {"host_band_gap_eV": 6.42, "stable_charges": [2, 1], "further_charges_may_be_stable": true, "transition_levels": [{"charges": "+2/+1", "above_valence_band_eV": null, "below_conduction_band_eV": null}], "formation_energy_with_fermi_level_at_valence_band_top_eV": {"+2": -6.38, "+1": null}, "formation_energy_with_fermi_level_in_mid_gap_eV": 0.04, "growth_for_these_energies": {"favours_the_defect": "most", "chemical_potentials_from_elements_at_0_K_eV": {"Sr": -1.91}, "in_equilibrium_with": ["elemental Si", "solid Sr₂SiO₄ from the Materials Project"]}, "opposite_growth": {"chemical_potentials_from_elements_at_0_K_eV": {"Sr": -6.19}, "in_equilibrium_with": ["O₂ gas at 1000 K and 1 bar", "solid SiO₂ from the Materials Project"], "adds_to_formation_energy_eV": 4.28}, "unpaired_electrons": {"+2": 0, "+1": 1}}, "ground_state": {"method": "r²SCAN", "program": "our DFT code", "energy_above_hull_meV_per_atom": 0, "magnetic_order": "none"}, "notes_on_the_results": {"notes": ["Aligned by the mean electrostatic potential, HSE06's valence-band top lies 0.80 eV below r²SCAN's, and its conduction-band bottom 0.29 eV above r²SCAN's, whose gap is 5.32 eV with the supercell's settings. Unless it is said below, a deep level stays put while those edges move, so its depth changes by that edge's shift.", "It isn't known whether the defect can turn negative.", "At a charge of +2, it has 9 O at 2.55 to 2.92 Å and 3 Si at 2.83 Å. At a charge of +1 the defect has the localised electron. 36% of its orbital is on one Si, with 44% in all on three O nearby. The Si's 4 bonds to O, of 1.61 to 1.67 Å, lengthen by between 0.02 and 1.35 Å. The Si moves 1.00 Å relative to those neighbours. A bond breaks between one O and one Si, which part from 1.67 to 3.03 Å.", "From its element at 0 K, whatever else that would form, it costs 1.91 eV less.", "The following capture's numbers are only for information, and aren't settled, since the energy of one of its two charges isn't. At a charge of +1 the defect can capture a hole from the valence-band top, which frees 4.79 eV. The atoms then move, by 7.5 amu^½ Å in mass-weighted distance, and give 3.94 eV to phonons, so the emission peaks at 0.85 eV. Of that relaxation, 0.36 eV is the correction for the cell's size, mostly for the ions' polarisation beyond it. The motion and its forces are only those within the cell. By the forces that set off that motion, the phonons' mean energy is 39 meV, and so the Huang–Rhys factor is 102. That makes the band 0.92 eV wide at half its height in the cold, and 1.15 eV at 300 K. The two states' parabolas cross 0.05 eV up, which is the classical barrier to capture without light. Any error in HSE06's gap passes into these energies.", "At a charge of +1 the electron is loosely trapped. In our tests such ones came out up to 1.1 eV deeper than in HSE06, so that charge's energy and levels aren't settled. Whether a charge more negative than +1 is stable isn't known, since that turns on an energy that this method can't give.", "These numbers aren't settled, and are only for information. With the Fermi level at the valence-band top, the formation energy came out at −1.59 eV at a charge of +1 and 4.70 eV or less at 0. A bound isn't a run's energy, but that of the next charge with a weakly bound carrier added. A localised carrier's energy is from an orbital of the distorted cell without it, and moves with its band edge from r²SCAN to HSE06. Counted from the valence-band top, the runs put the level (+2/+1) at 4.79 eV.", "O₂ is taken as no richer than at 1000 K and 1 bar, and all else is at 0 K. With the Fermi level less than 3.19 eV above the valence-band top its energy is below zero, so it would form until it had pushed the Fermi level back."]}, "run_times": {"this_property": ["Our DFT code, r²SCAN single point (30 atoms, 24 k-points): 13 s on 4 vCPUs (AMD EPYC).", "Our DFT code, HSE06 single point with band energies (30 atoms, 15 k-points, bands at 1 k-point): 87 s on 16 vCPUs (AMD EPYC).", "Our DFT code, r²SCAN single point with band energies (30 atoms, 48 k-points, bands at 4 k-points): 8 s on 16 vCPUs (AMD EPYC).", "Our DFT code, r²SCAN DFPT Γ-point phonons, permittivity and Born charges with their ground state (30 atoms, 24 k-points, further k-points of its own for the field's response): 66 s on 16 vCPUs (AMD EPYC).", "pydefect, finite-size charge corrections, 9 runs: 2 to 6 s each on 4 vCPUs, summing to 26 s.", "Its runs, timed or not, include those on the perfect crystal, and any on an element, but not those behind its hull of competing phases."]}}